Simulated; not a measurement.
{"formula": "W2Rh9Zn", "space_group": "P4/mmm", "property": "electric field gradients and quadrupole couplings", "method": {"name": "r²SCAN", "program": "dft", "known_error": "In our tests on 74 crystals, 83 quadrupole couplings of various elements lay typically 10% from the measured ones, and within 25% four times in five, though small ones can be far off."}, "notes": ["The gradients are for atoms at rest. Vzz is the tensor's principal value of largest size. A coupling is the size of eQVzz/h, for the isotope's tabulated quadrupole moment Q (Stone, IAEA, INDC(NDS)-0833, 2021). A site's number counts its element's sites in the structure's order.", "Spin–orbit coupling is left out, which can move the gradients at and beside W. In our tests it moved some heavy elements' by next to nothing, and Bi's in Bi₂Se₃ by over half.", "We haven't compared a gradient at W with measurement, so the known error doesn't cover it."], "caution": "Some of these results are doubtful; see the notes after them.", "structure": {"cell": {"a": 3.829, "c": 11.441}, "sites": [["W", "2g", 0, 0, 0.3258], ["Rh", "1c", 0.5, 0.5, 0], ["Rh", "2e", 0, 0.5, 0.5], ["Rh", "2h", 0.5, 0.5, 0.3358], ["Rh", "4i", 0, 0.5, 0.1704], ["Zn", "1a", 0, 0, 0]], "relaxed_in": "r²SCAN", "starting_structure": "a calculated one from the Alexandria database"}, "values": {"sites": {"W": {"Vzz_1e21_V_per_m2": 0.81, "asymmetry": 0.0}, "Rh1": {"Vzz_1e21_V_per_m2": -1.56, "asymmetry": 0.0}, "Rh2": {"Vzz_1e21_V_per_m2": -1.7, "asymmetry": 0.43}, "Rh3": {"Vzz_1e21_V_per_m2": -2.02, "asymmetry": 0.0}, "Rh4": {"Vzz_1e21_V_per_m2": -3.32, "asymmetry": 0.71}, "Zn": {"Vzz_1e21_V_per_m2": 1.64, "asymmetry": 0.0, "Vzz_axis": "along c", "isotope": "67Zn", "quadrupole_coupling_size_MHz": 4.84, "highest_NQR_line_MHz": 1.45}}}, "ground_state": {"method": "r²SCAN", "program": "dft", "energy_above_hull_meV_per_atom": 5, "magnetic_order": "none"}, "notes_on_the_results": {"notes": ["At W, Rh1, Rh2, Rh3 and Rh4, a coarser mesh of k-points may change the gradient by up to a quarter, or by 0.04 × 10²¹ V/m² where it is small."]}, "run_times": {"this_property": ["r²SCAN single point with electric field gradients (12 atoms, 1,152 k-points): 15 s on 16 vCPUs (AMD EPYC).", "r²SCAN single point with electric field gradients (12 atoms, 486 k-points): 36 s on 4 vCPUs (Intel Xeon).", "Together these used 6.4 vCPU-minutes."]}}